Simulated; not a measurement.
{"formula": "PtTl2", "space_group": "I4/mcm", "property": "optical response and colour of a metal", "method": {"name": "r²SCAN", "program": "dft", "known_error": "In our tests on 21 metals, its reflectance near 633 nm missed the measured one by 4 percentage points in the median, but by 19 to 28 in copper, TiN and AuAl₂, and in an earlier test by 38 in VN."}, "notes": ["The spectrum is that of independent particles, without local fields or spin–orbit coupling. The free electrons' damping isn't calculated, but taken as 0.1 eV. The transitions between bands are smeared by 0.1 eV, and their lifetimes, which would smooth peaks and dips, are left out.", "A reflectance is a flat surface's at normal incidence, and the colour is that of its mirror reflection in daylight. They and ε are means over polarisations. The film is free-standing and has that mean ε, and the sunlight is AM1.5G. The sphere is far smaller than the wavelength, and a value for a range is a mean over photon energy.", "The lowest plasmon is taken as the first energy at which ε₁ rises through zero with an ε₂ under 2, or under 5 if that zero is sharp. The strongest peak of energy loss can lie far higher. Over 8 eV ε₁ often grazes zero, so the plasmon can be many eV wide, and another zero could have counted. Its energy hasn't been tested against measurement.", "The remaining notes are on the crystal's structure and ground state.", "A real form can lie above another if it is made at high pressure or temperature. DFT can also misrank two forms, as r²SCAN puts rutile above anatase, and hcp Co above bcc."], "structure": {"cell": {"a": 6.928, "c": 5.648}, "sites": [["Pt", "4a", 0, 0, 0.25], ["Tl", "8h", 0.1606, 0.6606, 0]], "relaxed_in": "r²SCAN", "starting_structure": "a measured one from the Crystallography Open Database"}, "values": {"unscreened_plasma_energy_of_free_electrons_eV": 5.0, "least_unscreened_plasma_energy_over_polarisations_eV": 4.25, "polarisation_of_plasmon_and_onset": "across c", "lowest_plasmon_eV": 11.18, "interband_onset_eV": null, "reflectance_percent": {"450 nm": 60, "550 nm": 63, "633 nm": 69, "650 nm": 69}, "permittivity_at_633_nm": {"ε1": -14, "ε2": 17}, "interband_ε2": {"0.5 eV": 79, "0.75 eV": 72, "1 eV": 73, "1.25 eV": 53, "1.5 eV": 33, "2 eV": 16, "3 eV": 12, "5 eV": 6.1}, "plasmonic_quality_−ε1/ε2_at_633_nm": 0.82, "colour_CIELAB": {"L*": 84, "a*": 3, "b*": 4, "C*": 4}, "sunlight_absorbed_by_an_opaque_piece_percent": 30, "daylight_through_a_10_nm_film_percent": 26, "width_of_hyperbolic_range_eV": 0.0, "absorption_of_a_small_sphere_in_water_um2_per_um3": {"400 to 700 nm": 16, "700 to 1350 nm": 3.0}, "mean_interband_ε2_from_800_to_2500_nm": 62}, "ground_state": {"method": "r²SCAN", "program": "dft", "energy_above_hull_meV_per_atom": 25, "magnetic_order": "none"}, "notes_on_the_results": {"notes": ["The free electrons' plasma energy is 5.00 eV (5.3 across c and 4.2 along c). The plasmon is given for light polarised across c, where the crystal conducts best. With the transitions between bands, the lowest plasmon lies at 11.18 eV, where that polarisation's ε₁ rises through zero and ε₂, with the free electrons' part, is 0.89.", "For light polarised across c, the ε₂ of the transitions between bands is already over 1 at 0.3 eV, the lowest energy that is looked at, so no onset is given. A clear window, in which it stays under 1 just above the plasmon, is looked for only where the plasmon lies under 5 eV.", "At 633 nm, by axis, ε is −19 + 19i across c and −3.9 + 15i along c. Depending on the polarisation, it reflects 76% across c and 55% along c, a contrast of 21 points.", "The absorption of a small sphere of it in water has no strong, clear peak between 0.5 and 5 eV, but rises to 89 μm² per μm³ by 5 eV. The sphere's plasmon needs ε₁ near −3.5 and a small ε₂.", "From 2.19 eV to 2.93 eV, ε₁ is negative for one polarisation and positive for another, and that is the widest of several such stretches. But to count as hyperbolic it has to be larger in size than ε₂ in both, and no such range is 0.05 eV wide. Within that stretch it comes nearest at 2.64 eV, where ε is −9.7 + 12i across c and 3.8 + 15i along c.", "The remaining notes are on the crystal's structure and ground state.", "Another structure of this formula, one built by analogy with a form of PtIn₂, in space group Fm-3m, lies 21 meV per atom below the crystal."]}, "run_times": {"this_property": ["r²SCAN single point with independent-particle optics (6 atoms, 8×8×8 k-mesh, 49 empty bands): 5.6 min on 4 vCPUs (AMD EPYC)."]}}